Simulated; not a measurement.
{"material": "amorphous In₅₂Zn₃₆Sn₁₂ oxide", "family": "amorphous oxide semiconductors", "design": {"base": "In", "second": "Zn", "second_percent": 36, "third": "Sn", "third_percent": 12, "fourth": null, "fourth_percent": 0}, "nominal_atomic_percent": {"In": 21.85, "O": 57.98, "Sn": 5.04, "Zn": 15.13}, "method": "One cell of this glass, which learned potentials quenched from the melt and DFT then relaxed. One cell's values scatter about the glass's. Springs kept the hot anions from pairing. So fast a quench leaves more disorder than a real glass has, and the composition may really crystallise or unmix. VASP then calculated the cells in r²SCAN+rVV10 at one k-point, without spin. A cell counts as relaxed if no force is over 0.15 eV/Å. A learned potential proposes how the ions follow a strain or a field, and directions in which it slides are pinned. That can leave one cell's modulus a fifth too high. The moduli are Voigt's averages, an upper bound. Neighbours are counted within 1.32 times the cation's usual distance to its three nearest anions, and their means are over the cations. The mean bond length averages each kind of bond's median. The formation energy is from the elements' crystals and molecules, whose runs had their own cutoff and k-meshes, with no correction. The electrons' responses are plain r²SCAN's. The spectrum is of independent electrons on a finer mesh, with the empty bands raised by HSE06's shift. Tauc's line is fitted where α is 30,000 to 200,000 per cm, and no gap is given where it ends well below the cells' lowest transitions. The index is at 633 nm, from ε∞ in a finite field, with that spectrum's dispersion.", "check_against_measurements": {"summary": "Against measurements on dense films and bulk glasses of oxides and oxynitrides, this method's mean error, and its root-mean-square error in a change, were: density 1% low and 5% (45 cases); Young's modulus 18% low and 21% (29 cases); index 1% high and 3% (34 cases); dielectric constant κ 3% low and 37% (76 cases); Tauc gap 13% low and 23% (31 cases, and 1 with no value). Over amorphous materials of all sorts, they were 1% high and 2% for 50 bond lengths, and 1% high and 13% for 53 coordination numbers. No formation energy or thermal conductivity was compared.", "properties": {"density": {"bar": "met", "least_change_taken_as_resolved": "12%"}, "Young's modulus": {"bar": "missed, with an error in a change of 21% (23% among films), against a bar of 11% and 64% for predicting no change", "least_change_taken_as_resolved": "26%"}, "refractive index": {"bar": "missed, with an error in a change of 4.1% among films, against a bar of 3.5% and 19% for predicting no change", "least_change_taken_as_resolved": "7%"}, "dielectric constant κ": {"bar": "missed, with an error in a change of 37% (45% among films), against a bar of 15% and 90% for predicting no change", "least_change_taken_as_resolved": "57%"}, "mean bond length": {"bar": "missed, with an error in a change of 2.7% among films, against a bar of 2% and 22% for predicting no change", "least_change_taken_as_resolved": "4%"}, "mean coordination number": {"bar": "missed, with an error in a change of 13% (15% among films), against a bar of 10% and 69% for predicting no change", "least_change_taken_as_resolved": "17%"}}}, "atoms_in_the_cell": {"In": 22, "O": 58, "Sn": 5, "Zn": 15}, "density_g_per_cm3": 6.597, "youngs_modulus_gpa": 125.424, "mean_coordination": 5.262, "mean_bond_length_angstrom": 2.11, "formation_energy_ev_per_atom": -1.722, "bulk_modulus_gpa": 108.212, "shear_modulus_gpa": 47.988, "failures": [], "structure_from_the_learned_potential": {"cubic_cell_side_angstrom": 10.838, "positions_angstrom": {"In": [[8.669, 8.533, 2.269], [3.945, 2.268, 5.345], [9.801, 3.694, 9.308], [0.172, 5.877, 2.092], [2.221, 2.35, 2.003], [7.927, 5.701, 1.09], [4.832, 5.013, 0.759], [8.593, 6.171, 4.584], [7.568, 6.416, 8.765], [9.9, 2.937, 1.851], [0.953, 7.665, 4.756], [4.897, 10.667, 1.711], [7.235, 10.45, 9.822], [10.201, 10.534, 5.115], [4.967, 7.804, 9.752], [4.426, 4.505, 8.495], [2.741, 10.297, 4.866], [0.124, 8.098, 10.363], [6.477, 0.08, 4.992], [10.542, 6.699, 7.471], [6.515, 2.978, 3.418], [8.524, 8.947, 7.384]], "O": [[5.057, 6.683, 4.805], [8.454, 6.824, 6.67], [1.291, 9.17, 1.116], [1.325, 0.171, 6.492], [8.308, 2.089, 2.843], [6.302, 6.46, 10.646], [2.677, 3.385, 9.113], [1.774, 6.796, 3.042], [0.431, 5.82, 5.747], [0.746, 3.402, 3.072], [7.35, 6.878, 2.908], [6.455, 0.791, 0.537], [10.506, 8.74, 6.392], [3.338, 0.995, 0.845], [3.113, 0.609, 8.924], [4.301, 8.599, 7.925], [8.305, 10.497, 6.046], [5.338, 3.364, 10.058], [9.299, 10.315, 3.131], [4.419, 0.274, 5.912], [6.583, 9.287, 2.063], [8.303, 4.91, 9.984], [8.475, 3.027, 7.631], [9.946, 7.407, 3.696], [0.06, 1.91, 8.818], [3.888, 9.042, 0.22], [5.936, 5.793, 7.621], [9.246, 4.875, 2.573], [2.548, 1.422, 3.913], [3.431, 5.522, 6.838], [2.723, 8.348, 5.737], [6.891, 8.585, 8.881], [0.667, 10.073, 9.623], [0.544, 4.989, 8.534], [3.849, 9.183, 3.021], [2.103, 2.87, 6.272], [6.537, 4.069, 1.572], [3.688, 5.954, 9.871], [10.08, 1.851, 5.509], [0.952, 9.74, 3.956], [9.574, 7.197, 0.938], [2.969, 4.061, 1.018], [8.902, 2.244, 10.754], [1.478, 6.623, 0.408], [6.106, 0.647, 8.396], [9.0, 10.774, 8.653], [8.92, 10.172, 0.456], [5.583, 1.025, 3.289], [1.328, 7.764, 8.459], [0.147, 4.211, 0.369], [6.152, 8.92, 4.917], [5.079, 3.283, 6.913], [4.464, 6.79, 1.894], [9.417, 7.637, 8.967], [0.362, 1.204, 1.189], [4.742, 3.839, 4.23], [7.376, 4.559, 4.979], [6.86, 2.029, 5.447]], "Sn": [[5.592, 7.878, 3.228], [1.848, 4.843, 10.263], [2.768, 7.901, 1.682], [5.43, 5.018, 5.767], [10.176, 0.622, 10.263]], "Zn": [[0.92, 2.491, 4.774], [0.294, 10.38, 2.252], [7.911, 0.435, 1.946], [1.807, 1.681, 7.859], [4.817, 8.146, 6.094], [8.529, 3.031, 5.585], [6.661, 2.217, 7.487], [6.961, 2.71, 0.058], [4.478, 10.604, 7.853], [2.45, 10.38, 10.496], [2.86, 7.267, 7.459], [9.502, 1.337, 7.384], [1.679, 4.666, 6.722], [1.054, 9.559, 7.677], [3.914, 2.024, 10.045]]}}, "structure_relaxed_by_dft": {"cubic_cell_side_angstrom": 10.817, "positions_angstrom": {"In": [[8.667, 8.52, 2.253], [3.942, 2.262, 5.319], [9.779, 3.677, 9.278], [0.195, 5.834, 2.107], [2.223, 2.356, 1.994], [7.921, 5.687, 1.089], [4.825, 5.008, 0.756], [8.59, 6.155, 4.574], [7.547, 6.401, 8.754], [9.879, 2.927, 1.848], [0.95, 7.646, 4.751], [4.883, 10.65, 1.706], [7.208, 10.428, 9.812], [10.195, 10.514, 5.105], [4.951, 7.789, 9.736], [4.412, 4.492, 8.472], [2.742, 10.271, 4.848], [0.122, 8.078, 10.35], [6.479, 0.084, 4.979], [10.51, 6.687, 7.463], [6.509, 2.985, 3.411], [8.497, 8.93, 7.368]], "O": [[5.045, 6.681, 4.796], [8.427, 6.812, 6.652], [1.293, 9.153, 1.12], [1.318, 0.167, 6.46], [8.295, 2.084, 2.845], [6.296, 6.454, 10.631], [2.669, 3.371, 9.099], [1.795, 6.769, 3.054], [0.397, 5.795, 5.727], [0.753, 3.431, 3.054], [7.343, 6.866, 2.9], [6.432, 0.793, 0.536], [10.484, 8.717, 6.386], [3.332, 0.997, 0.838], [3.093, 0.6, 8.898], [4.283, 8.577, 7.914], [8.303, 10.504, 6.051], [5.331, 3.364, 10.032], [9.274, 10.293, 3.146], [4.417, 0.268, 5.891], [6.575, 9.281, 2.062], [8.288, 4.891, 9.966], [8.456, 3.017, 7.62], [9.939, 7.396, 3.682], [0.057, 1.901, 8.796], [3.891, 9.038, 0.227], [5.922, 5.787, 7.604], [9.224, 4.857, 2.58], [2.54, 1.417, 3.891], [3.418, 5.507, 6.815], [2.716, 8.329, 5.732], [6.86, 8.575, 8.856], [0.66, 10.046, 9.602], [0.54, 4.979, 8.51], [3.845, 9.171, 3.031], [2.109, 2.865, 6.252], [6.527, 4.065, 1.571], [3.68, 5.951, 9.841], [10.062, 1.853, 5.485], [0.959, 9.712, 3.939], [9.571, 7.166, 0.939], [2.962, 4.066, 1.018], [8.882, 2.231, 10.734], [1.486, 6.609, 0.416], [6.072, 0.656, 8.401], [8.968, 10.748, 8.65], [8.906, 10.133, 0.47], [5.572, 1.032, 3.281], [1.318, 7.741, 8.458], [0.143, 4.196, 0.36], [6.173, 8.902, 4.922], [5.059, 3.277, 6.892], [4.464, 6.784, 1.888], [9.383, 7.627, 8.962], [0.364, 1.212, 1.184], [4.724, 3.841, 4.205], [7.356, 4.553, 4.961], [6.84, 2.031, 5.44]], "Sn": [[5.593, 7.867, 3.228], [1.844, 4.839, 10.238], [2.767, 7.886, 1.689], [5.413, 5.011, 5.748], [10.151, 0.614, 10.243]], "Zn": [[0.92, 2.496, 4.753], [0.294, 10.374, 2.251], [7.883, 0.43, 1.951], [1.796, 1.683, 7.838], [4.828, 8.136, 6.1], [8.517, 3.028, 5.567], [6.641, 2.218, 7.48], [6.95, 2.706, 0.056], [4.46, 10.581, 7.828], [2.436, 10.361, 10.481], [2.846, 7.242, 7.447], [9.466, 1.313, 7.355], [1.664, 4.654, 6.698], [1.068, 9.543, 7.669], [3.924, 2.002, 10.009]]}}, "run_times": ["melt and quench on the learned potential PET-MAD-S 1.6 (with VASP's single points, to correct its pressure), 6 runs (100 to 102 atoms): 2,154 to 4,833 s each on 16 vCPUs (AMD EPYC, Intel Xeon).", "r²SCAN+rVV10 relaxation in VASP, 6 runs (100 to 102 atoms): 822 to 1,359 s each on 16 vCPUs (AMD EPYC, Intel Xeon).", "r²SCAN response to a field in VASP, 4 runs (100 to 102 atoms): 1,964 to 4,029 s each on 16 vCPUs (AMD EPYC, Intel Xeon).", "r²SCAN+rVV10 force constants in VASP, 4 runs (100 to 102 atoms): 1,440 to 2,127 s each on 16 vCPUs (AMD EPYC, Intel Xeon).", "r²SCAN+rVV10 elastic constants in VASP, 6 runs (100 to 102 atoms): 2,820 to 3,879 s each on 16 vCPUs (AMD EPYC).", "HSE06 levels in VASP, 4 runs (100 to 102 atoms): 277 to 600 s each on 16 vCPUs (AMD EPYC, Intel Xeon).", "r²SCAN optical spectrum in VASP, 4 runs (100 to 102 atoms): 1,455 to 2,692 s each on 16 vCPUs (AMD EPYC, Intel Xeon)."]}